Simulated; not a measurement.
{"material": "amorphous As₈Se₈₆S₆", "family": "infrared chalcogenide glasses", "design": {"base": "Se", "second": "S", "second_percent": 6, "third": "As", "third_percent": 8, "fourth": null, "fourth_percent": 0}, "nominal_atomic_percent": {"As": 8.0, "S": 6.0, "Se": 86.0}, "method": "A learned potential (a NEP) cooled 6 melts of about 100 atoms (starting temperature 1200 K) at 0.7 K/ps, under 0.3 GPa, and another, PET-MAD, annealed them. r²SCAN+rVV10 then relaxed each glass's atoms and volume at 0 K. The melts were cooled under a load, which was chosen to bring six trial glasses near their measured densities. So fast a quench leaves more disorder than a real glass has, and the composition may really crystallise or unmix. VASP then calculated the cells in r²SCAN+rVV10 at one k-point, without spin. A cell counts as relaxed if no force is over 0.15 eV/Å. A learned potential proposes how the ions follow a strain or a field, and directions in which it slides are pinned. That can leave one cell's modulus a fifth too high. The moduli are Voigt's averages, an upper bound. Neighbours are counted within 0.4 Å of the sum of their covalent radii but not across four-membered rings, and their means are over the atoms. The mean bond length averages each kind of bond's median. The formation energy is from the elements' crystals and molecules, whose runs had their own cutoff and k-meshes, with no correction. The electrons' responses are plain r²SCAN's. The spectrum is of independent electrons on a finer mesh, with the empty bands raised by HSE06's shift. Tauc's line is fitted where α is 100,000 to 400,000 per cm. The index is at 1550 nm, from that spectrum alone. The index leaves out the defects' absorption, below the Tauc gap or under 0.25 eV in r²SCAN. A nearly gapless cell's index can be a fifth from the others'.", "check_against_measurements": {"summary": "Against measurements on chalcogenide films and glasses, this method's mean error, and its root-mean-square error in a change, were: density 3% low and 4% (32 cases, and 1 with no value); Young's modulus 14% low and 20% (32 cases); index 7% high and 11% (18 cases); dielectric constant κ 4% high and 24% (8 cases, and 2 with no value); Tauc gap 22% low and 29% (27 cases). Over amorphous materials of all sorts, they were 1% high and 2% for 50 bond lengths, and 1% high and 13% for 53 coordination numbers. Between like materials the Tauc gap did no better than predicting no change. There were too few cases to judge dielectric constant κ. No formation energy or thermal conductivity was compared.", "properties": {"density": {"bar": "met", "least_change_taken_as_resolved": "10%"}, "Young's modulus": {"bar": "missed, with an error in a change of 20%, against a bar of 13% and 44% for predicting no change", "least_change_taken_as_resolved": "22%"}, "refractive index": {"bar": "missed, with an error in a change of 11%, against a bar of 3.5% and 22% for predicting no change", "least_change_taken_as_resolved": "13%"}, "mean bond length": {"bar": "missed, with an error in a change of 2.7% among films, against a bar of 2% and 22% for predicting no change", "least_change_taken_as_resolved": "4%"}, "mean coordination number": {"bar": "missed, with an error in a change of 13% (15% among films), against a bar of 10% and 69% for predicting no change", "least_change_taken_as_resolved": "17%"}}, "failed": {"Tauc gap, between like materials": "an error in a change of 29%, against a bar of 9% and 24% for predicting no change"}}, "remarks": ["Tauc's line is fitted to the cells' mean r²SCAN spectrum of independent electrons, raised by that much, where α is 100,000 to 400,000 cm⁻¹."], "density_g_per_cm3": {"mean": 4.133, "standard_error": 0.024, "cells": 6}, "youngs_modulus_gpa": {"mean": 12.448, "standard_error": 0.397, "cells": 5}, "refractive_index": {"mean": 2.672, "standard_error": 0.011, "cells": 4}, "static_dielectric_constant": {"mean": 8.672, "standard_error": 0.182, "cells": 2}, "tauc_gap_ev": {"mean": 1.498, "standard_error": 0.008, "cells": 4}, "mean_coordination": {"mean": 2.083, "standard_error": 0.006, "cells": 6}, "mean_bond_length_angstrom": {"mean": 2.358, "standard_error": 0.001, "cells": 6}, "formation_energy_ev_per_atom": {"mean": 0.076, "standard_error": 0.002, "cells": 6}, "reuss_lower_bound_on_youngs_modulus_gpa": 11.271, "neighbours": {"As": {"S": {"number": 0.333, "median_distance_angstrom": 2.288}, "Se": {"number": 2.667, "median_distance_angstrom": 2.425}}, "S": {"As": {"number": 0.444, "median_distance_angstrom": 2.288}, "S": {"number": 0.167, "median_distance_angstrom": 2.033}, "Se": {"number": 1.361, "median_distance_angstrom": 2.216}}, "Se": {"As": {"number": 0.248, "median_distance_angstrom": 2.425}, "S": {"number": 0.095, "median_distance_angstrom": 2.216}, "Se": {"number": 1.663, "median_distance_angstrom": 2.359}}}, "spectrum": {"note": "Near and below the gap it includes the defect states that so fast a quench leaves.", "photon_energy_ev": [0.5, 1.0, 1.5, 2.0, 2.5, 3.0, 3.5, 4.0, 4.5], "epsilon_2": [0.0, 0.763, 0.341, 1.478, 4.792, 7.018, 8.012, 8.473, 7.873]}, "notes_on_the_results": {"remarks": ["Cell 2 gave no response to a field. Its gap in r²SCAN is under 0.25 eV, which is too narrow for a finite field.", "Cell 4 gave no ions' response. The learned potential, which proposes the ions' moves, kept sliding into other minima.", "Cell 4 gave no elastic constants. The learned potential, which proposes the ions' moves, kept sliding into other minima.", "HSE06's highest filled and lowest empty levels at Γ, which may be a defect's, lie 1.03, 0.27, 1.86, 1.30 eV apart in the cells. It puts the six levels on each side of the gap 0.56 eV further apart, on average, than r²SCAN does.", "The cells' own indices are 2.648, 2.701, 2.668, 2.673, and those cells' mean density is 4.120 g/cm³."]}, "run_times": ["melt and quench on a learned NEP in LAMMPS, and an anneal on PET-MAD-S 1.6, 6 runs (100 atoms): 894 to 1,163 s each on 4 vCPUs (AMD EPYC).", "r²SCAN+rVV10 relaxation in VASP, 6 runs (100 atoms): 941 to 3,043 s each on 16 vCPUs (AMD EPYC, Intel Xeon).", "r²SCAN response to a field in VASP, 3 runs (100 atoms): 1,777 to 6,928 s each on 16 vCPUs (AMD EPYC, Intel Xeon).", "r²SCAN+rVV10 force constants in VASP, 2 runs (100 atoms): 632 to 908 s each on 16 vCPUs (AMD EPYC).", "r²SCAN+rVV10 elastic constants in VASP, 5 runs (100 atoms): 1,311 to 2,157 s each on 16 vCPUs (AMD EPYC).", "HSE06 levels in VASP, 4 runs (100 atoms): 185 to 511 s each on 16 vCPUs (AMD EPYC, Intel Xeon).", "r²SCAN optical spectrum in VASP, 4 runs (100 atoms): 743 to 900 s each on 16 vCPUs (AMD EPYC).", "r²SCAN response to a field in VASP, with no result: 116 s on 16 vCPUs (Intel Xeon).", "r²SCAN+rVV10 force constants in VASP, with no result: 359 s on 16 vCPUs (AMD EPYC).", "r²SCAN+rVV10 elastic constants in VASP, with no result: 303 s on 16 vCPUs (AMD EPYC)."]}